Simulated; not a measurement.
{"formula": "SnIrSe", "space_group": "P2_1/c", "property": "relaxed structure and formation energy", "method": {"name": "r²SCAN", "program": "our DFT code", "known_error": "On compounds other than oxides and halides in our tests, it missed measured formation enthalpies by 0.06 eV per atom and volumes by 1.6% on average. Its competing phases and elements may have used any of our builds. Put on one zero, their energies agreed within 0.13 meV per atom in nine of ten, but about one magnetic run in fifty ended in another state."}, "notes": ["A learned potential took the relaxation's first steps, and DFT finished it. No distortion of lower symmetry was looked for, except any that an order of spins or orbitals brings, so the crystal may be unstable against one.", "The values with spin–orbit coupling rest on a further run, with no atom moved. All the others leave it out. In our tests on six compounds, our DFT code and VASP differed by 0.01 eV per atom on average in the coupling's effect on the formation energy.", "The hull is built from a list of measured and predicted phases of these elements, in the same method. Most of those were relaxed by a learned potential and then loosely by DFT, which in a few left the potential's cell as it was.", "In our tests the cohesive energies of 22 transition metals missed by 0.4 eV per atom on average, and a compound carries its elements' errors in proportion.", "Our list of phases has no other structure of this formula, so none was compared."], "caution": "Some of these results are doubtful; see the notes after them.", "structure": {"cell": {"a": 6.439, "b": 6.377, "c": 6.473, "beta": 113.08}, "sites": [["Sn", "4e", 0.142, 0.1392, 0.3804], ["Ir", "4e", 0.2891, 0.5062, 0.3026], ["Se", "4e", 0.3486, 0.6306, 0.6852]], "relaxed_in": "r²SCAN", "before_relaxation": {"source": "a calculated one from the Alexandria database", "space_group": "P2_1/c", "cell": {"a": 6.492, "b": 6.424, "c": 6.525, "beta": 113.27}, "sites": [["Sn", "4e", 0.1416, 0.1406, 0.3804], ["Ir", "4e", 0.29, 0.5073, 0.3027], ["Se", "4e", 0.3479, 0.6308, 0.685]]}}, "values": {"formation_energy_eV_per_atom": -0.459, "energy_above_hull_meV_per_atom": 11, "cohesive_energy_eV_per_atom": 4.76, "band_gap_eV": 0.55, "gap_is_direct": false, "least_direct_gap_eV": 1.02, "density_g_per_cm3": 10.59, "volume_Å3_per_atom": 20.37, "magnetic_order": "none", "formation_energy_with_spin_orbit_eV_per_atom": -0.445, "band_gap_with_spin_orbit_eV": 0.55, "least_direct_gap_with_spin_orbit_eV": 0.81, "dimensions_of_bonding": 3, "is_polar": false, "nearest_neighbours_Å": {"Ir–Se": 2.46, "Sn–Ir": 2.65}, "neighbours": {"Sn": "3 Ir (1 at 2.65, 1 at 2.68 and 1 at 2.69 Å), 3 Se (1 at 2.76, 1 at 3.36 and 1 at 3.38 Å) and 1 Sn at 3.33 Å [3 more Se at 3.66 to 3.77 Å]", "Ir": "3 Se (1 at 2.46, 1 at 2.48 and 1 at 2.51 Å), 3 Sn (1 at 2.65, 1 at 2.68 and 1 at 2.69 Å) and 1 Ir at 2.91 Å", "Se": "3 Ir (1 at 2.46, 1 at 2.48 and 1 at 2.51 Å) and 3 Sn (1 at 2.76, 1 at 3.36 and 1 at 3.38 Å)"}, "lowest_mixture_of_other_formulas": [{"formula": "Sn3Ir2Se3", "space_group": "R-3", "share_of_atoms": 0.889, "formation_energy_eV_per_atom": -0.529, "structure_is_from": "the Materials Project"}, {"formula": "Ir", "share_of_atoms": 0.111}], "energy_above_that_mixture_meV_per_atom": 11}, "notes_on_the_results": {"notes": ["With a gap as narrow as this crystal's, r²SCAN can put the wrong valley lowest, as it does in Ge.", "Through its 3 Se, Sn shares an edge with 1 Sn, and corners with 4 Sn (Sn–Se–Sn 74 to 131°) and 9 Ir. Through its 3 Se, Ir shares an edge with 1 Ir, and corners with 9 Sn and 4 Ir (Ir–Se–Ir 125 to 128°).", "The formation energy is relative to grey Sn, fcc Ir and trigonal Se.", "The relaxed crystal is itself among the listed phases, one from Alexandria.", "No moments survive from a start with parallel spins.", "The band gap is indirect, from a point near k = (0.35, 0, 0.26) to Γ. The least direct gap lies at the zone-boundary point k = (0.5, 0.5, −0.5). Here k is in the reciprocal axes of the conventional cell.", "At its size, the gap in r²SCAN is typically 20 to 40% too narrow, by our tests, and can be under half the real one."]}, "run_times": {"relaxation_and_ground_state": ["The learned potential PET-MAD, first guess at the structure, which DFT may not use (12 atoms): 11 s on 4 vCPUs (Intel Xeon).", "Our DFT code, r²SCAN single point, 4 runs (12 atoms): from 14 s (48 k-points) to 30 s (168 k-points) on 4 vCPUs (AMD EPYC), summing to 91 s.", "Our DFT code, r²SCAN relaxation (12 atoms, 72 k-points, 6 steps): 13 s on 16 vCPUs (AMD EPYC).", "Our DFT code, r²SCAN single point with band energies, 2 runs (12 atoms, 96 k-points): 9 s (bands at 52 k-points) and 26 s (bands at 181 k-points) on 16 vCPUs (AMD EPYC).", "Our DFT code, r²SCAN single point with band energies, 2 runs (12 atoms, 96 k-points): 18 s (bands at 6 k-points) and 26 s (bands at 37 k-points) on 4 vCPUs (AMD EPYC).", "Our DFT code, r²SCAN+SOC single point with band energies (12 atoms, 48 k-points, bands at 15 k-points): 19 s on 16 vCPUs (AMD EPYC).", "Together these used 28 vCPU-minutes."]}}